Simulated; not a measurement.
{"formula": "C11H16N3O8P", "space_group": "P-1", "property": "band gap", "method": {"name": "HSE06, without phonons or spin–orbit coupling, but for the values that name the coupling", "program": "dft", "known_error": ""}, "notes": ["Coordinates of k are in the reciprocal axes of the conventional cell."], "structure": {"cell": {"a": 8.539, "b": 9.567, "c": 9.752, "alpha": 69.07, "beta": 82.94, "gamma": 78.69}, "sites": [["C", "2i", 0.0219, 0.3436, 0.3747], ["C", "2i", 0.0457, 0.5114, 0.7026], ["C", "2i", 0.0507, 0.7331, 0.4903], ["C", "2i", 0.1851, 0.4246, 0.6508], ["C", "2i", 0.1862, 0.6627, 0.4312], ["C", "2i", 0.2438, 0.9336, 0.9529], ["C", "2i", 0.247, 0.5137, 0.5061], ["C", "2i", 0.2721, 0.7204, 0.7974], ["C", "2i", 0.4044, 0.9662, 0.2892], ["C", "2i", 0.4658, 0.2943, 0.0295], ["C", "2i", 0.4676, 0.9535, 0.6906], ["H", "2i", 0.1289, 0.2881, 0.3314], ["H", "2i", 0.1524, 0.0088, 0.8797], ["H", "2i", 0.1795, 0.799, 0.7275], ["H", "2i", 0.1885, 0.8539, 0.0478], ["H", "2i", 0.2172, 0.6419, 0.8932], ["H", "2i", 0.2426, 0.7222, 0.3261], ["H", "2i", 0.303, 0.0475, 0.2342], ["H", "2i", 0.3093, 0.9987, 0.9902], ["H", "2i", 0.3538, 0.6585, 0.7354], ["H", "2i", 0.3584, 0.901, 0.3991], ["H", "2i", 0.3687, 0.0363, 0.6325], ["H", "2i", 0.3886, 0.3619, 0.0887], ["H", "2i", 0.3947, 0.2295, 0.997], ["H", "2i", 0.4434, 0.1971, 0.7517], ["H", "2i", 0.4796, 0.6314, 0.0701], ["H", "2i", 0.4829, 0.1178, 0.3757], ["P", "2i", 0.3797, 0.8297, 0.8556], ["O", "2i", 0.0387, 0.9478, 0.2859], ["O", "2i", 0.048, 0.359, 0.9458], ["O", "2i", 0.1358, 0.0538, 0.532], ["O", "2i", 0.1816, 0.543, 0.1514], ["O", "2i", 0.2394, 0.2916, 0.7218], ["O", "2i", 0.3967, 0.3057, 0.4617], ["O", "2i", 0.4616, 0.8725, 0.204], ["O", "2i", 0.4643, 0.5257, 0.3406], ["N", "2i", 0.0193, 0.1152, 0.5903], ["N", "2i", 0.0336, 0.5629, 0.1577], ["N", "2i", 0.3781, 0.4439, 0.4323]], "relaxed_in": "r²SCAN+rVV10", "starting_structure": "a measured one from the Crystallography Open Database"}, "values": {"band_gap_eV": 2.97, "gap_type": "direct", "valence_top_at": "zone-boundary point k = (0.5, 0.5, 0)", "conduction_bottom_at": "zone-boundary point k = (0.5, 0.5, 0)", "least_direct_gap_eV": 2.97, "band_gap_with_spin_orbit_eV": 2.97}, "ground_state": {"method": "r²SCAN+rVV10", "program": "dft", "energy_above_hull_meV_per_atom": 517, "band_gap_eV": 2.21, "magnetic_order": "none"}, "notes_on_the_results": {"notes": ["Spin–orbit coupling doesn't change the gap in r²SCAN on this structure, and so is taken not to change HSE06's.", "The remaining notes are on the crystal's structure and ground state.", "Its volume ends 7% smaller than in the measured structure from which it began. The calculation leaves out thermal and zero-point expansion.", "The crystal's relaxation began in space group P1 with 78 atoms in the primitive cell, and ended within 0.03 Å of the higher symmetry of space group P-1."]}, "run_times": {"this_property": ["HSE06 single point with band energies (78 atoms, 12 k-points, bands at 6 k-points): 1.7 min on 32 vCPUs (Intel Xeon).", "r²SCAN single point, 2 runs (78 atoms): 22 s (18 k-points) and 94 s (64 k-points) on 16 vCPUs (Intel Xeon).", "r²SCAN single point with band energies, 3 runs (78 atoms, 18 k-points): from 49 s (bands at 15 k-points) to 99 s (bands at 24 k-points) on 16 vCPUs (Intel Xeon), summing to 3.9 min.", "r²SCAN+SOC single point with band energies (78 atoms, 18 k-points, with a search for the band edges over many further k-points): 76 s on 16 vCPUs (Intel Xeon).", "Together these used 2.8 vCPU-hours.", "Of these, the runs added for a study of the band edges with spin–orbit coupling (methods run: r²SCAN, r²SCAN+SOC) used 1.9 vCPU-hours.", "A calculation may also rest on runs that weren't added for it."]}}